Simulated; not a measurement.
{"formula": "BaIn2Bi", "space_group": "P4/mmm", "property": "orbital make-up of the electronic states", "method": {"name": "r²SCAN+rVV10, with Löwdin's projections of the states", "program": "our DFT code", "known_error": "In our tests on 61 crystals, our DFT code and VASP agreed within 0.05 eV on a centre and 1 point on a share nine times in ten, but another choice of orbitals often changes a share by 10 to 60% of itself, and typically moves a centre by 0.1 eV, or by 0.3 for an early metal's d and 0.7 for a metal's p."}, "notes": ["Our DFT code projects the states on free atoms' orbitals, made orthogonal by Löwdin's method, and our own script averages over energy, so counts and shares are approximate.", "A shell's centre is the mean energy of the middle 80% of its filled states, over all its element's atoms, and its marks are the means around their 10% and 90% points. Its count includes its share of the bonds, so a formally empty shell has one too.", "Energies are from the Fermi level, and states are counted down to −17 eV. A shell may have gaps between its marks, so its centre is a mean and needn't be a level. Weight in a distant band can pull a mark far out, and the centre too.", "Densities of states are of both spins, and are converged to about 5%, except beside narrow peaks and in dips. Those at the Fermi level are averaged over about 0.1 eV, so beside a steep edge they take in its tail.", "The rest of the states lies in shells that aren't named, such as most elements' outer s, or in no orbital, as between the atoms. Most metals' empty p shells aren't projected on, so their neighbours' counts and shares take in part of that weight.", "The empty d shell of Ba is projected on for the shares, and not for the counts.", "The d shell of Ba is wide enough to take in part of the neighbours' states, so its weight at the Fermi level can be too high.", "These states are calculated without spin–orbit coupling, which would split Ba 5p, Bi 6p and In 5p."], "values": {"filled_shells": {"Ba 5p": {"electrons_per_atom": 5.9, "centre_eV": -13.61, "lower_mark_eV": -13.8, "upper_mark_eV": -12.5}, "In 5s": {"electrons_per_atom": 1.6, "centre_eV": -4.84, "lower_mark_eV": -6.4, "upper_mark_eV": -1.5}, "In 5p": {"electrons_per_atom": 1.9, "centre_eV": null, "lower_mark_eV": null, "upper_mark_eV": -0.5}, "Bi 6s": {"electrons_per_atom": 1.8, "centre_eV": -10.61, "lower_mark_eV": -11.6, "upper_mark_eV": -7.7}, "Bi 6p": {"electrons_per_atom": 3.7, "centre_eV": -2.03, "lower_mark_eV": -5.1, "upper_mark_eV": -0.7}}, "states_at_the_fermi_level_per_eV_per_atom": 0.48, "mean_states_per_eV_per_atom_in_ranges_from_the_fermi_level": {"−1.5 to 0 eV": 0.54, "−0.3 to 0 eV": 0.38, "0 to 0.3 eV": 0.62, "0 to 1.5 eV": 0.51}, "shares_at_the_fermi_level_percent": {"In 5p": 45, "Ba 5d": 20, "Bi 6p": 20, "In 5s": 10, "Bi 6s": 2, "the rest": 4}, "states_at_the_fermi_level_per_eV_per_atom_of_its_element": {"Ba 5d": 0.39, "In 5s": 0.099, "In 5p": 0.43, "Bi 6s": 0.03, "Bi 6p": 0.38}}, "structure": {"cell": {"a": 4.945, "c": 5.197}, "sites": [["Ba", "1a", 0, 0, 0], ["In", "2e", 0, 0.5, 0.5], ["Bi", "1c", 0.5, 0.5, 0]], "relaxed_in": "r²SCAN+rVV10", "starting_structure": "a calculated one from the Alexandria database"}, "ground_state": {"method": "r²SCAN+rVV10", "program": "our DFT code", "energy_above_hull_meV_per_atom": 140, "magnetic_order": "none"}, "notes_on_the_results": {"notes": ["Part of In 5p lies far down, among the s bands, which pull its lower mark down to −9.1 eV, and can pull its centre too, which comes out at −2.47 eV, so neither is given as a value.", "Within 1.5 eV of the Fermi level the density of states, per eV and atom and averaged over about 0.1 eV, is highest (0.73) at the lower end of that range. Within 1.5 eV of the Fermi level it is lowest (0.35) at −0.50 eV.", "The remaining notes are on the crystal's structure and ground state.", "Another structure of this formula, one from Alexandria in space group Cmcm, lies 89 meV per atom below the crystal."]}, "run_times": {"this_property": ["Our DFT code, r²SCAN+rVV10 single point with density of states, 2 runs (4 atoms, 7×7×7 k-mesh, 13×13×13 k-mesh for the density of states): 18 to 19 s each on 4 vCPUs (Intel Xeon).", "Of these, the runs added for the analysis of the shells (methods run: r²SCAN+rVV10) used 76 vCPU-seconds.", "Of these, the runs added for the analysis of the Fermi level (methods run: r²SCAN+rVV10) used 72 vCPU-seconds.", "A calculation may also rest on runs that weren't added for it."]}}